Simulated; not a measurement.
{"formula": "Tl4MnI7", "space_group": "P2_1/m", "property": "orbital make-up of the electronic states", "method": {"name": "r²SCAN+U+rVV10 (U = 1.7 eV on Mn), with Löwdin's projections of the states", "program": "our DFT code", "known_error": "In our tests on eleven compounds of Cr to Ni, VASP's U, which acts on other orbitals than our DFT code's, gave the d states 1 to 9 points more of the valence edge, in one made the lowest empty state another band's, and moved the d states' centre up by up to 0.4 eV and the anion's p down by up to 0.6 in the five where those were compared, while another choice of orbitals often changes a share by 10 to 60% of itself."}, "notes": ["Our DFT code projects the states on free atoms' orbitals, made orthogonal by Löwdin's method, and our own script averages over energy, so counts and shares are approximate.", "A shell's centre is the mean energy of the middle 80% of its filled states, over all its element's atoms, and its marks are the means around their 10% and 90% points. Its count includes its share of the bonds, so a formally empty shell has one too.", "Energies are from the Fermi level, and states are counted down to −12 eV, or −17 for Tl 6s, Tl 6p and I 5p. A shell may have gaps between its marks, so its centre is a mean and needn't be a level. Weight in a distant band can pull a mark far out, and the centre too.", "The U lowers the filled states of the shell that it acts on and raises the empty ones, so these figures depend on its size.", "Densities of states are of both spins, and are converged to about 5%, except beside narrow peaks and in dips. Those at the Fermi level are averaged over about 0.1 eV, so beside a steep edge they take in its tail.", "The rest of the states lies in shells that aren't named, such as most elements' outer s, or in no orbital, as between the atoms. Most metals' empty p shells aren't projected on, so their neighbours' counts and shares take in part of that weight.", "These states are calculated without spin–orbit coupling, which would split I 5p and Tl 6p.", "The remaining notes are on the crystal's structure and ground state.", "r²SCAN+U+rVV10 can choose the wrong magnetic order, or give one to a crystal that really has none."], "caution": "The crystal's structure or ground state is in some doubt; see the notes after the results.", "values": {"filled_shells": {"Tl 6s": {"electrons_per_atom": 1.9, "centre_eV": -4.47, "lower_mark_eV": -5.8, "upper_mark_eV": -0.7}, "Tl 6p": {"electrons_per_atom": 1.1, "centre_eV": null, "lower_mark_eV": null, "upper_mark_eV": -1.3}, "Mn 3d": {"electrons_per_atom": 5.2, "centre_eV": -4.45, "lower_mark_eV": -5.0, "upper_mark_eV": -2.4}, "I 5p": {"electrons_per_atom": 5.3, "centre_eV": -1.95, "lower_mark_eV": -4.0, "upper_mark_eV": -0.9}}, "states_at_the_fermi_level_per_eV_per_atom": 0.26, "mean_states_per_eV_per_atom_in_ranges_from_the_fermi_level": {"−1.5 to 0 eV": 0.86, "−0.3 to 0 eV": 0.27, "0 to 0.3 eV": 0.28, "0 to 1.5 eV": 0.056}, "shares_at_the_fermi_level_percent": {"I 5p": 65, "Tl 6s": 30, "Tl 6p": 3, "the rest": 2}, "states_at_the_fermi_level_per_eV_per_atom_of_its_element": {"Tl 6s": 0.23, "Tl 6p": 0.027, "Mn 3d": 0.008, "I 5p": 0.29}}, "structure": {"cell": {"a": 13.18, "b": 4.65, "c": 16.563, "beta": 101.5}, "sites": [["Tl", "2e", 0.1403, 0.25, 0.0015], ["Tl", "2e", 0.218, 0.25, 0.2749], ["Tl", "2e", 0.7606, 0.25, 0.2197], ["Tl", "2e", 0.8535, 0.25, 0.5087], ["Mn", "2e", 0.4924, 0.25, 0.6974], ["I", "2e", 0.0068, 0.25, 0.3691], ["I", "2e", 0.289, 0.25, 0.6257], ["I", "2e", 0.3307, 0.25, 0.9249], ["I", "2e", 0.4844, 0.25, 0.2075], ["I", "2e", 0.6254, 0.25, 0.5938], ["I", "2e", 0.7646, 0.25, 0.8725], ["I", "2e", 0.9709, 0.25, 0.1221]], "relaxed_in": "r²SCAN+U+rVV10 (U = 1.7 eV on Mn)", "starting_structure": "a calculated one from the Alexandria database"}, "ground_state": {"method": "r²SCAN+U+rVV10", "program": "our DFT code", "energy_above_hull_meV_per_atom": 92, "magnetic_order": "ferromagnetic", "kind_of_order_is_decided_in_this_method": false}, "notes_on_the_results": {"notes": ["Part of Tl 6p lies far down, among the s bands, which pull its lower mark down to −12.4 eV, and can pull its centre too, which comes out at −4.08 eV, so neither is given as a value.", "Within 1.5 eV of the Fermi level the density of states, per eV and atom and averaged over about 0.1 eV, is highest (1.66) at −1.40 eV. Within 1.5 eV of the Fermi level it is lowest (0.000) at +1.40 eV.", "The remaining notes are on the crystal's structure and ground state.", "The crystal's relaxation began in space group C2/m with 12 atoms in the primitive cell, and didn't keep that symmetry.", "The magnetic order is undecided, since the lowest states are too close to rank with confidence.", "The electrons with a U may settle in several states, and this is the lowest that a search found in this cell.", "The ground state's Fermi level lies about 0.2 eV below a gap of about 2.2 eV, with 2 holes between them for every 24 atoms.", "The crystal comes out as a metal with its U, which suits insulators: a U favours moments, and an order of charges or orbitals that would open a gap can be missed."]}, "run_times": {"this_property": ["Our DFT code, r²SCAN+U+rVV10 single point with density of states (48 atoms, 72 k-points, 210-point k-mesh for the density of states, spin-polarised): 30 min on 32 vCPUs (AMD EPYC)."]}}